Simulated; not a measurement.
{"formula": "BaVO2(PO4)", "space_group": "P2_1/c", "property": "large polarons", "method": {"name": "r²SCAN, by Fröhlich's model and Feynman's solution of it, from the band masses, the Born charges and the vibrations at Γ", "program": "dft", "known_error": "In our tests on six simple semiconductors and halides, the electrons' coupling lay within 20% of the value that follows from measurements in five (listed by Devreese, arXiv:cond-mat/0004497) and was half of it in CuCl (whose measured phonon we took from memory), and holes, edges of d or f bands and compounds of Pb, Bi or Po weren't tested."}, "notes": ["Masses are in electron masses, at the polar phonons' energy from each band edge, and α is the Fröhlich coupling. The model leaves out short-range forces, which can trap a carrier whatever its α.", "Here k is in the reciprocal vectors of the cell that is given.", "The remaining notes are on the crystal's structure and ground state.", "In our tests on thirteen oxides of pentavalent V, the gap in r²SCAN was from 13% narrower than the measured one to 30% wider, and more often wider."], "caution": "Some of these results are doubtful; see the notes after them.", "values": {"electron_frohlich_coupling": 11.9, "electron_polaron_binding_meV": null, "electron_polaron_mass_m_e": null, "hole_frohlich_coupling": 7.22, "hole_polaron_binding_meV": null, "hole_polaron_mass_m_e": null, "mean_longitudinal_polar_phonon_meV": 50}, "structure": {"cell": {"a": 5.704, "b": 10.027, "c": 8.69, "beta": 91.11}, "sites": [["Ba", "4e", 0.1497, 0.1903, 0.0865], ["V", "4e", 0.3442, 0.5875, 0.0849], ["P", "4e", 0.3474, 0.6163, 0.7201], ["O", "4e", 0.0975, 0.6296, 0.1601], ["O", "4e", 0.1289, 0.5859, 0.6255], ["O", "4e", 0.2845, 0.6689, 0.884], ["O", "4e", 0.311, 0.0675, 0.516], ["O", "4e", 0.4862, 0.0181, 0.2339], ["O", "4e", 0.4936, 0.2238, 0.8515]], "relaxed_in": "r²SCAN", "starting_structure": "a measured one from the Crystallography Open Database"}, "ground_state": {"method": "r²SCAN", "program": "dft", "energy_above_hull_meV_per_atom": 0, "magnetic_order": "none"}, "notes_on_the_results": {"notes": ["ε∞ is 3.45 and ε₀ is 12.2, and 1/ε∞ − 1/ε₀, as a mean over directions, is 0.207. The longitudinal polar modes that screen most lie between 18 and 130 meV. One mean stands for them only roughly.", "Electrons, at the zone-boundary point k = (0.5, 0, 0): the conductivity mass is 9.5, and α uses ⟨√m⟩² = 11. Summed over the polar modes, α is 11.91, and with a mean phonon of 50 meV the length √(ħ/2mω) is 2.7 Å. The polaron is bound by 900 meV, and its mass is 3700. By direction and band, the masses run from about 7.0 to 24 or more, so one mass stands for them only roughly. The polaron's binding and mass count as no value, since so strongly coupled a carrier may well trap itself and hop, which a large polaron's model doesn't describe.", "Holes, at Γ: the conductivity mass is 3.6, and α uses ⟨√m⟩² = 3.9. Summed over the polar modes, α is 7.22, and with a mean phonon of 50 meV the length √(ħ/2mω) is 4.5 Å. The polaron is bound by 422 meV, and its mass is 100. The polaron's binding and mass count as no value, since so strongly coupled a carrier may well trap itself and hop, which a large polaron's model doesn't describe."]}, "run_times": {"this_property": ["r²SCAN DFPT Γ-point phonons, permittivity and Born charges with their ground state (36 atoms, 36 k-points, further k-points of its own for the field's response): 2.2 min on 16 vCPUs (AMD EPYC).", "r²SCAN single point with band energies, 2 runs (36 atoms, 24 k-points, bands at 105 k-points): 29 to 32 s each on 16 vCPUs (AMD EPYC).", "Together these used 51 vCPU-minutes."]}}